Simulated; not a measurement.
{"formula": "MgZn3Se4", "space_group": "P-43m", "property": "a dopant's or impurity's charge states, levels and formation energy", "of": {"defect": "interstitial Ar"}, "series": ["Guests between the atoms in MgZn3Se4 (P-43m)", "Ar between the atoms in different crystals"], "results": {"r²SCAN": {"method": {"name": "r²SCAN supercell at one k-point, searched from several starting structures in PBEsol, corrected for its size, and set against HSE06's band edges, with the energies of the states that are stable or nearly so from a larger supercell of 96 atoms", "program": "VASP 6.6.1 for the supercells and the alignment of the band edges, and our DFT code for the host's permittivities, gap in HSE06 and competing phases, with our own scripts for the search, the relaxations and the size correction", "known_error": "As it's run here, against 10 measured levels of interstitials (all in Si or Ge), this method was 0.08 eV off on average, or 7% of the gap (18% at worst), where guessing mid-gap is 27% off. Any that it didn't find in the gap (2) count as at its edge. That passed our mark. The tests of the method as it's run here weren't blind: the calculation, and our rules for which values count, were refined after results on those cases had been seen, though nothing was fitted to them. Formation energies were checked only for 8 interstitial 3d metals in Si, and were 0.43 eV (16%) from measured ones on average, and mostly too low.", "formation_energies": "They are VASP's, all lowered by 0.03 eV, which is our DFT code's difference from it on single points at a charge of 0, each with its own elements. That is because VASP's PAW files here are lighter."}, "values": {"host_band_gap_in_HSE06_eV": 2.64, "stable_charges": [2, 0], "further_charges_may_be_stable": true, "transition_levels": [{"charges": "+2/0", "above_valence_band_eV": 0.69, "below_conduction_band_eV": 1.95}], "formation_energy_with_fermi_level_at_valence_band_top_eV": {"+3": 2.6, "+2": 2.07, "+1": 2.91, "0": 3.45, "-1": 6.59, "-2": 9.53}, "formation_energy_with_fermi_level_in_mid_gap_eV": 3.45, "growth_for_these_energies": {"favours_the_defect": "most", "chemical_potentials_from_elements_at_0_K_eV": {"Ar": 0.0}, "in_equilibrium_with": ["elemental Ar"]}, "capture_of_a_carrier": {"charge_before": 2, "captures": "electron", "zero_phonon_line_eV": 1.8, "relaxation_energy_eV": 1.63, "classical_barrier_to_nonradiative_capture_eV": 0.0, "emission_peak_if_radiative_eV": null, "emission_width_at_300_K_eV": null}}, "bader_charges": {"method": "Bader's partition of r²SCAN's density in our DFT code, on VASP's structures and spins, in units of e. They are usually much smaller than formal charges.", "by_the_cell's_charge": {"+2": {"guest": -0.06, "nearest_neighbours": [{"element": "Mg", "count": 1, "mean_charge": 1.66, "in_the_perfect_crystal": 1.64}, {"element": "Zn", "count": 2, "mean_charge": 0.84, "in_the_perfect_crystal": 0.84}, {"element": "Se", "count": 2, "mean_charge": -0.78, "in_the_perfect_crystal": -1.04}]}, "0": {"guest": -0.14, "nearest_neighbours": [{"element": "Mg", "count": 1, "mean_charge": 1.66, "in_the_perfect_crystal": 1.64}, {"element": "Zn", "count": 3, "mean_charge": 0.86, "in_the_perfect_crystal": 0.84}, {"element": "Se", "count": 2, "mean_charge": -1.01, "in_the_perfect_crystal": -1.04}]}}}, "second_code": {"method": "Our DFT code repeated the stable states in r²SCAN as single points on VASP's structures and spins, with its own PAW files and its own energies of the elements. It then searched each for a lower electronic state, with the spin free and the atoms held. The structures, the band edges, any change in a larger supercell and any hydrogen-like estimate are taken from the first calculation, so those aren't checked.", "levels_above_valence_band": {"(+2/0)": {"VASP_eV": 0.69, "dft_eV": 0.7, "difference_as_percent_of_the_gap": 0.4}}, "formation_energy_from_the_elements_in_mid_gap": {"VASP_eV": 3.47, "dft_eV": 3.45, "difference_as_percent": -0.7}, "search_by_charge": {"+2": "It found no state more than 0.05 eV lower.", "0": "It found no state more than 0.05 eV lower."}}}, "HSE06": {"method": {"name": "HSE06 supercell at one k-point, with the atoms relaxed from where r²SCAN left them after a search in PBEsol, and also from where the other hybrid did, and corrected for its size, with r²SCAN's changes of energy in a larger supercell of 96 atoms", "program": "Our DFT code, after the semilocal runs in VASP 6.6.1, with our own scripts for the search, the relaxations and the size correction", "known_error": "As it's run here, against 9 measured levels of interstitials (all in Si or Ge), this method was 0.13 eV off on average, or 12% of the gap (28% at worst), where guessing mid-gap is 26% off. Any that it didn't find in the gap (2) count as at its edge. That missed our pass mark, since it lacked over a fifth of the levels. It gave no value for 1 more. The tests of the method as it's run here weren't blind: the calculation, and our rules for which values count, were refined after results on those cases had been seen, though nothing was fitted to them."}, "values": {"host_band_gap_eV": 2.64, "stable_charges": [2, 0], "further_charges_may_be_stable": true, "transition_levels": [{"charges": "+2/0", "above_valence_band_eV": 0.74, "below_conduction_band_eV": 1.9}]}}, "DD-RSH-CAM": {"method": {"name": "DD-RSH-CAM supercell at one k-point, with the atoms relaxed from where r²SCAN left them after a search in PBEsol, and also from where the other hybrid did, and corrected for its size, with r²SCAN's changes of energy in a larger supercell of 96 atoms", "program": "Our DFT code, after the semilocal runs in VASP 6.6.1, with our own scripts for the search, the relaxations and the size correction", "known_error": "As it's run here, against 9 measured levels of interstitials (all in Si or Ge), this method was 0.23 eV off on average, or 20% of the gap (54% at worst), and mostly too high, where guessing mid-gap is 26% off. Any that it didn't find in the gap (2) count as at its edge. That missed our pass mark, since it lacked over a fifth of the levels. It gave no value for 1 more. The tests of the method as it's run here weren't blind: the calculation, and our rules for which values count, were refined after results on those cases had been seen, though nothing was fitted to them."}, "values": {"host_band_gap_eV": 3.37, "stable_charges": [2, 0], "further_charges_may_be_stable": true, "transition_levels": [{"charges": "+2/0", "above_valence_band_eV": 1.01, "below_conduction_band_eV": 2.37}]}}}, "formation_energy_from_the_elements_in_mid_gap": {"about": "The guest comes from its element at 0 K, and any atom that it replaces returns to its own, so no compound limits their chemical potentials. The Fermi level is in the middle of HSE06's gap, and each method has its own lowest charge there. The elements have r²SCAN's structures and magnetic orders in each method, but for weak moments and moves worth under 0.05 eV, and any change that r²SCAN found in a larger supercell is added in each. Unless it's noted otherwise, the r²SCAN and rev-vdW-DF2 values are VASP's, shifted by our DFT code's difference from it on single points in r²SCAN. The HSE06 value comes from the same code and supercells as its levels, with no dispersion forces. The rev-vdW-DF2 value comes from single points in VASP on r²SCAN's structures and spins, at each charge within 0.5 eV of the lowest in r²SCAN. HSE06's and rev-vdW-DF2's formation energies haven't been checked against measurements.", "r²SCAN": {"program": "VASP, shifted towards our DFT code", "charge": 0, "energy_eV": 3.45}, "HSE06": {"program": "our DFT code", "charge": 0, "energy_eV": 3.62, "by_charge_with_fermi_level_at_valence_band_top_eV": {"+2": 2.13, "0": 3.62}}, "rev-vdW-DF2": {"program": "VASP, shifted towards our DFT code", "charge": 0, "energy_eV": 3.24}, "agreement": {"on_the_sign": "they agree", "spread_eV": 0.38, "spread_as_percent_of_the_mean_size": 11}}, "explaining_quantities": {"about": "These are for the first supercell, and the charges that came out stable, except those whose energy is only an estimate. Each functional relaxes from the last one's structure, and stops once it's predicted to gain under 8 meV more (16 in r²SCAN, after its first step), so distances may be a few hundredths of an Å off its own minimum, or still the last one's. One k-point can split bonds that should be equal, by as much as 6% for a soft centre in a narrow gap, and so a splitting of that size doesn't show a real distortion. A guest's move off its site may be false too. Orbitals are Kohn–Sham ones at the supercell's one k-point, which misses the band edges, and count from that functional's own valence-band top with no correction for the cell's charge, so they aren't transition levels. The nearest atoms needn't all be bonded.", "host_band_edges_on_r²SCAN's_structure_with_the_mean_potentials_aligned": {"r²SCAN": {"valence_band_top_eV": 0.0, "conduction_band_bottom_eV": 2.12}, "HSE06": {"valence_band_top_eV": -0.35, "conduction_band_bottom_eV": 2.29}}, "host_static_permittivity_in_r²SCAN_principal_values": [8.8, 8.8, 8.8], "r²SCAN": {"moments_and_shares": "within VASP's atomic spheres", "by_charge": {"+2": {"nearest_atoms_Å": {"Zn": [2.81, 3.06], "Se": [2.95, 3.31], "Mg": [2.95]}, "largest_move_of_a_host_atom_Å": 2.02, "the_cell's_moment_μB": 0, "highest_filled_orbital": {"eV": -0.23, "percent_on_the_guest": 0}, "lowest_empty_orbital": {"eV": 2.29, "percent_on_the_guest": 5}}, "0": {"nearest_atoms_Å": {"Mg": [2.46], "Zn": [2.7, 2.7, 2.71], "Se": [2.99, 3.0, 3.01, 3.02, 3.03, 3.03]}, "largest_move_of_a_host_atom_Å": 0.18, "the_cell's_moment_μB": 0, "highest_filled_orbital": {"eV": -0.34, "percent_on_the_guest": 3}, "lowest_empty_orbital": {"eV": 3.5, "percent_on_the_guest": 0}}}}, "HSE06": {"moments_and_shares": "Hirshfeld's and Voronoi's, in our DFT code", "by_charge": {"+2": {"nearest_atoms_Å": {"Zn": [2.81, 3.06], "Se": [2.93, 3.31], "Mg": [2.95]}, "largest_move_of_a_host_atom_Å": 2.02, "the_cell's_moment_μB": 0, "highest_filled_orbital": {"eV": -0.26, "percent_on_the_guest": 0}, "lowest_empty_orbital": {"eV": 3.01, "percent_on_the_guest": 6}}, "0": {"nearest_atoms_Å": {"Mg": [2.47], "Zn": [2.7, 2.71, 2.71], "Se": [2.98, 2.98, 2.98, 3.01, 3.01, 3.01]}, "largest_move_of_a_host_atom_Å": 0.18, "the_cell's_moment_μB": 0, "highest_filled_orbital": {"eV": -0.37, "percent_on_the_guest": 2}, "lowest_empty_orbital": {"eV": 4.1, "percent_on_the_guest": 1}}}}, "DD-RSH-CAM": {"moments_and_shares": "Hirshfeld's and Voronoi's, in our DFT code", "by_charge": {"+2": {"nearest_atoms_Å": {"Zn": [2.8, 3.05], "Se": [2.92, 3.31], "Mg": [2.95]}, "largest_move_of_a_host_atom_Å": 2.01, "the_cell's_moment_μB": 0, "highest_filled_orbital": {"eV": -0.21, "percent_on_the_guest": 0}, "lowest_empty_orbital": {"eV": 3.67, "percent_on_the_guest": 6}}, "0": {"nearest_atoms_Å": {"Mg": [2.47], "Zn": [2.69, 2.69, 2.7], "Se": [2.97, 2.97, 2.98, 3.01, 3.01, 3.01]}, "largest_move_of_a_host_atom_Å": 0.17, "the_cell's_moment_μB": 0, "highest_filled_orbital": {"eV": -0.37, "percent_on_the_guest": 2}, "lowest_empty_orbital": {"eV": 4.83, "percent_on_the_guest": 1}}}}}, "structure": {"host": {"relaxed_in": "r²SCAN", "relaxed_by": "our DFT code", "cell": {"a": 5.738}, "sites": [["Mg", "1a", 0, 0, 0], ["Zn", "3c", 0, 0.5, 0.5], ["Se", "4e", 0.2562, 0.2562, 0.2562]], "starting_structure": "an ordered model of a disordered alloy, made by putting other elements into a structure from the Materials Project or the Crystallography Open Database and relaxing it with the learned potential PET-OMat"}, "defect_in_r²SCAN": {"supercell_vectors_Å": [[-5.738, -5.738, 5.738], [-5.738, 5.738, 5.738], [-5.738, 0.0, -11.475]], "the_16_nearest_atoms_from_the_guest_by_charge_Å": {"+2": [["Zn", -2.13, -1.11, -1.46], ["Se", 0.03, 2.25, 1.9], ["Mg", 1.27, 2.57, -0.69], ["Zn", 1.81, -0.97, 2.27], ["Se", -0.25, -2.1, -2.54], ["Se", 2.83, -2.1, 0.42], ["Se", 2.61, 0.94, -2.29], ["Se", -3.06, -2.04, 0.54], ["Zn", -2.31, 2.28, 1.91], ["Se", -0.15, -1.96, 3.22], ["Mg", 1.13, -3.49, -0.92], ["Zn", 1.16, -0.46, -3.72], ["Se", -3.06, 0.82, -2.46], ["Zn", 4.02, -0.49, -0.95], ["Zn", -1.63, -3.5, 1.94], ["Se", -0.28, 3.67, -2.34]], "0": [["Mg", 1.42, -1.43, -1.42], ["Zn", 1.46, 1.6, 1.61], ["Zn", -1.62, 1.61, -1.45], ["Zn", -1.61, -1.47, 1.61], ["Se", -0.13, 0.11, -2.99], ["Se", 2.99, 0.11, 0.15], ["Se", -0.11, -3.0, 0.12], ["Se", -0.11, 0.11, 3.02], ["Se", -0.13, 3.02, 0.13], ["Se", -3.02, 0.11, 0.11], ["Zn", 1.35, 1.51, -4.29], ["Zn", 4.3, 1.5, -1.32], ["Zn", -1.53, -4.29, -1.37], ["Zn", -1.53, -1.37, -4.3], ["Zn", 4.3, -1.38, 1.55], ["Zn", 1.38, -4.31, 1.52]]}}}, "notes": {"on all the methods": ["Where this defect is positive, the Ar atom itself probably stays neutral, and the carriers lie mostly on the host's atoms, so those levels aren't Ar's own. It wasn't tested whether the same distortion would hold them without the Ar, and no barrier to it was calculated.", "Charges from +3 to −4 were calculated, in a supercell of 48 atoms whose images lie 9.9 Å apart. There, at one mean-value k-point, away from Γ, VASP relaxed 162 defect structures with PBEsol, and then, with r²SCAN, the best at each charge that the defect held. A relaxation stops, often at its first step in the second functional, once it is predicted to gain under 4 meV more in the first or 8 meV in the second (16 after its first step), and that gain is counted. One that runs out of steps may have up to 50 meV left. The size correction (after Kumagai and Oba) uses a static permittivity of 8.8. Of the structures in PBEsol, 96 began from random places, at charges of +3, +2, +1 and 0, and eleven of these came to no usable end. An earlier best structure at each such charge was also relaxed further in PBEsol, towards a tolerance of 0.2 meV. Where PBEsol left other forms near the best there, the lowest few were relaxed in r²SCAN too. Last, twelve in PBEsol began from the best structure of a nearby charge. That stage, with its finds carried to nearby charges, lowered the first supercell's own state by 0.11 eV at +2, 0.20 eV at +1 and 0.11 eV at −1.", "Only its likeliest places and some random ones were calculated, so a lower one may have been missed.", "A guest that takes a host atom's site, and leaves that atom between the others, can count as this defect too, but the search often misses such forms. The values aren't compared with those of the two as separate defects, which may cost less.", "At a charge of +2 it has pushed one Se so far that it may have taken that atom's site, and left that atom as the interstitial. The two may then cost less apart.", "Only the nearest neighbours are listed, so longer bonds may be left out.", "Every value leaves out spin–orbit coupling, which in r²SCAN narrows the host's gap by 0.12 eV (6%).", "The host was relaxed with its symmetry kept. On a coarser k-mesh that both codes took, VASP's gap with the supercell's PAW files differs from our DFT code's in HSE06 by −0.017 eV (−0.7%), and in DD-RSH-CAM by −0.040 eV (−1.2%).", "DD-RSH-CAM's share of exact exchange comes from the electronic permittivity in r²SCAN, and wasn't made self-consistent. Fitted to the screening in the random-phase approximation on r²SCAN's bands, its inverse range is 1.21 Å⁻¹.", "The search can still miss a lower structure. In 91 settled defects of a random sample, twelve further random starting structures at each charge that they held lowered the least energy at some Fermi level by over 0.1 eV in 11, in r²SCAN's first supercell. The median of those falls was 0.4 eV (17% of the gap), and the largest 1.9 eV. Counting unstable charges too, 27 of 424 states fell by over 0.1 eV. This record's search had one more round than was tested there, and how often that still misses a structure wasn't measured.", "At a charge of +2, +1 and −1, the search's last stage replaced its earlier state, for a gain of under 0.5 eV. That earlier state could still be the lower in a larger supercell or a hybrid.", "To scale any error here, 0.1 eV is 3.8% of this crystal's gap in HSE06. The tests and other runs of ours that the methods' notes cite mostly used earlier builds of the programs."], "on r²SCAN": ["Aligned by the mean electrostatic potential, HSE06's valence-band top lies 0.35 eV below r²SCAN's, and its conduction-band bottom 0.17 eV above r²SCAN's, whose gap is 2.12 eV with the supercell's settings. Unless it is said below, a deep level stays put while those edges move, so its depth changes by that edge's shift.", "With r²SCAN, VASP also relaxed the states that are stable or nearly so in a larger supercell, of 96 atoms whose images lie 14.1 Å apart, and corrected them likewise. That changed their energies by −0.01 eV at +2, −0.09 eV at +1 and −0.02 eV at 0. The results include those changes, while the structures and the relaxation that follows a capture are the first cell's. Any other charge takes the change of the nearest one that was repeated. Counting from the valence-band top, the first cell alone gave (+2/0) at 0.70 eV.", "The level (+2/0) takes more than one electron at once (negative U), and there the charge +1 lies 0.15 eV higher.", "At a charge of 0, it has 1 Mg at 2.46 Å, 3 Zn at 2.70 Å and 2 Se at 2.99 Å. At a charge of +2, it has 2 Zn at 2.81 to 3.06 Å, 1 Mg at 2.95 Å and 2 Se at 2.95 to 3.31 Å, and one Se atom has moved 2.0 Å away from it, and two Se have formed a bond of 2.38 Å.", "At a charge of −2 it or the atoms near it can rearrange, but the best such structure that was found misses being stable by 0.80 eV where it comes nearest: it has 2 Zn at 2.76 to 3.35 Å, 2 Se at 3.09 to 3.22 Å and 2 Mg at 3.14 to 3.53 Å, and one Zn atom has moved 1.6 Å away from it.", "At a charge of +2 the defect can capture an electron from the conduction-band bottom, which frees 1.80 eV. The atoms then move, by 17.5 amu^½ Å in mass-weighted distance, and give 1.63 eV to phonons, so the emission peaks at 0.17 eV. Of that relaxation, 0.07 eV is the correction for the cell's size, mostly for the ions' polarisation beyond it. The motion and its forces are only those within the cell. By the forces that set off that motion, the phonons' mean energy is 20 meV, and so the Huang–Rhys factor is 81. That makes the band 0.43 eV wide at half its height in the cold, and 0.70 eV at 300 K. The two states' parabolas cross 0.00 eV up, which is the classical barrier to capture without light. Any error in HSE06's gap passes into these energies. The two charges' structures weren't found in matching places and orientations, and copies that are alike in the crystal can differ in energy in this supercell at its one k-point. So the final state was relaxed again from its copy nearest the initial structure, and ended 0.08 eV lower. The forces lead towards that copy, so the relaxation and distance above are to it. This capture is at the level (+2/+1), 0.84 eV above the valence-band top and 1.80 eV below the conduction-band bottom. That isn't among the levels above, since the state at a charge of +1 misses being stable by 0.15 eV where it comes nearest. In that state, with one unpaired electron and 59% of the atoms' spin on one Se, it has 1 Zn at 2.58 Å, 1 Mg at 2.76 Å and 2 Se at 2.77 to 3.06 Å, and one Se atom has moved 1.3 Å away from it. Stiff modes rule the phonons' mean energy, so the Huang–Rhys factor is a lower bound. By these energies so much of what the capture frees goes to phonons that it would hardly give light, so its peak and width are only for information. In our tests of an earlier version of this method in GaN, emission peaks were 0.15 to 0.9 eV too low, or 4 to 26% of its gap.", "At a charge of +3 and −4 at least one starting structure didn't settle, or moved atoms too far out for this cell, and is left out. The search stops at a charge of +3, though the defect may have more electrons to lose. So a level may be missing, and the formation energy too high where the Fermi level is low. Runs beyond it were made, but some didn't settle or moved atoms too far out for this cell.", "With the Fermi level at the valence-band top, the formation energy is 14.15 eV at a charge of −3 and 17.33 eV at −4. By these runs those charges are never stable, and in a larger cell the defect may not keep them.", "The size correction reaches 2.0 eV in the first supercell, so the energy at a charge of +3 is less sure. HSE06 often makes so wide a gap too narrow, by a few tenths of an eV or, in the widest, by over 2 eV, so levels may lie further from one edge or both than is given, and one just inside the true gap may be missed. The edges' error also passes into the formation energies of charged states, and of those with a shallow or localised carrier.", "The chemical potentials rest on energies at 0 K in r²SCAN, by our DFT code, of the elements, the host and any competing phases, each relaxed within its symmetry and searched for lower magnetic states in small cells. Those phases were picked from lists of known and predicted crystals by earlier calculations and learned potentials' estimates, so one may have been missed. Unmeasured cells that seem to be only the host with a little of the guest weren't counted."], "on HSE06": ["Our DFT code then relaxed the perfect cell and nine of the defect's structures in HSE06, on the same lattice. The perfect cell's atoms hardly moved. The valence-band top and the gap of 2.64 eV are HSE06's by our DFT code for the crystal's own cell, whose atoms were relaxed likewise, but on a k-mesh and with its symmetry kept. That hardly changed the gap.", "At each structure's end our DFT code searched for a lower electronic state, with the net spin free. The atoms were held in that search, so it can miss a state that is lower only once they have moved. For the states that count it found none more than 0.03 eV lower.", "At a charge of +1 the defect was also relaxed from the structure and spin that it has in DD-RSH-CAM, which gave the state that counts, whose gain on relaxing is from there.", "With r²SCAN, VASP also relaxed the states that are stable or nearly so in a larger supercell, of 96 atoms whose images lie 14.1 Å apart, and corrected them likewise. That changed their energies by −0.01 eV at +2, −0.09 eV at +1 and −0.02 eV at 0. HSE06 wasn't run in that cell, and its energies at those charges are given the same changes. Any other charge takes the change of the nearest one that was repeated.", "As the Fermi level rises through the gap, the defect's charge goes from +2 to 0. (+2/0) lies 0.74 eV above the valence-band top and 1.90 eV below the conduction-band bottom. It takes more than one electron at once (negative U), and there the charge +1 lies 0.15 eV higher. No negative state was found to be stable in the gap.", "Counting from the valence-band top, the study from r²SCAN's energies, in the same gap, has (+2/0) at 0.69 eV.", "At a charge of 0, it has 1 Mg at 2.47 Å, 3 Zn at 2.71 Å and 6 Se at 2.98 to 3.01 Å. At a charge of +2, it has 2 Zn at 2.81 to 3.06 Å, 2 Se at 2.93 to 3.31 Å and 1 Mg at 2.95 Å, and one Se atom has moved 2.0 Å away from it, and two Se have formed a bond of 2.37 Å.", "The defect's own relaxation in HSE06 gained 0.02 eV at +3, 0.01 eV at +2, 0.01 eV at +1, 0.01 eV at 0, 0.01 eV at −1, 0.02 eV at −2, 0.04 eV at −3 and 0.02 eV at −4.", "The following capture's numbers are only for information, and aren't settled, since one of its two states isn't counted as stable. At a charge of +2 the defect can capture an electron from the conduction-band bottom, which frees 1.75 eV. The atoms then move, by 17.4 amu^½ Å in mass-weighted distance, and give 1.62 eV to phonons, so the emission peaks at 0.13 eV. Of that relaxation, 0.08 eV is the correction for the cell's size, mostly for the ions' polarisation beyond it. The motion and its forces are only those within the cell. By the forces that set off that motion, the phonons' mean energy is 21 meV, and so the Huang–Rhys factor is 77. That makes the band 0.43 eV wide at half its height in the cold, and 0.70 eV at 300 K. The two states' parabolas cross 0.00 eV up, which is the classical barrier to capture without light. Any error in HSE06's gap passes into these energies. This capture is at the level (+2/+1), 0.89 eV above the valence-band top and 1.75 eV below the conduction-band bottom. That isn't among the levels above, since the state at a charge of +1 misses being stable by 0.15 eV where it comes nearest. In that state, with one unpaired electron and 66% of the atoms' spin on one Se, it has 1 Zn at 2.61 Å, 1 Mg at 2.71 Å and 3 Se at 2.81 to 3.15 Å, and one Se atom has moved 1.2 Å away from it.", "At a charge of +3 and −4 at least one starting structure didn't settle, or moved atoms too far out for this cell, and is left out. The search stops at a charge of +3, though the defect may have more electrons to lose. So a level may be missing where the Fermi level is low. Runs beyond it were made, but some didn't settle or moved atoms too far out for this cell.", "HSE06 often makes so wide a gap too narrow, by a few tenths of an eV or, in the widest, by over 2 eV, so levels may lie further from one edge or both than is given, and one just inside the true gap may be missed."], "on DD-RSH-CAM": ["Our DFT code then relaxed the perfect cell and nine of the defect's structures in DD-RSH-CAM, on the same lattice. The perfect cell's atoms moved by up to 0.02 Å, which gained 0.03 eV, and the defect's structures were given the same moves beforehand. The valence-band top and the gap of 3.37 eV are DD-RSH-CAM's by our DFT code for the crystal's own cell, whose atoms were relaxed likewise, but on a k-mesh and with its symmetry kept. That widened the gap by 0.01 eV. DD-RSH-CAM's share of exact exchange falls from 100% at short range to 17% at long range, which is the inverse of the crystal's electronic permittivity, and is half way between at 0.4 Å.", "At each structure's end our DFT code searched for a lower electronic state, with the net spin free. The atoms were held in that search, so it can miss a state that is lower only once they have moved. For the states that count it found none more than 0.03 eV lower.", "At a charge of +1 the defect was also relaxed from the structure and spin that it has in HSE06, which gave no clearly lower state that it holds tightly.", "With r²SCAN, VASP also relaxed the states that are stable or nearly so in a larger supercell, of 96 atoms whose images lie 14.1 Å apart, and corrected them likewise. That changed their energies by −0.01 eV at +2, −0.09 eV at +1 and −0.02 eV at 0. DD-RSH-CAM wasn't run in that cell, and its energies at those charges are given the same changes. Any other charge takes the change of the nearest one that was repeated.", "As the Fermi level rises through the gap, the defect's charge goes from +2 to 0. (+2/0) lies 1.01 eV above the valence-band top and 2.37 eV below the conduction-band bottom. It takes more than one electron at once (negative U), and there the charge +1 lies 0.17 eV higher. No negative state was found to be stable in the gap (though the crossing (0/−1) lies only 0.44 eV inside the conduction band).", "Counting from the valence-band top, the study from r²SCAN's energies, in HSE06's gap of 2.6 eV, has (+2/0) at 0.69 eV. That puts (+2/0) 1.95 eV below HSE06's conduction-band bottom.", "At a charge of 0, it has 1 Mg at 2.47 Å, 3 Zn at 2.69 Å and 6 Se at 2.97 to 3.01 Å. At a charge of +2, it has 2 Zn at 2.80 to 3.05 Å, 2 Se at 2.92 to 3.31 Å and 1 Mg at 2.95 Å, and one Se atom has moved 2.0 Å away from it, and two Se have formed a bond of 2.35 Å.", "At a charge of −2 it can rearrange, but the best such structure that was found misses being stable by 0.71 eV where it comes nearest: it has 1 Zn at 2.72 Å, 2 Se at 3.10 to 3.23 Å and 1 Mg at 3.14 Å, and one Zn atom has moved 1.6 Å away from it.", "The defect's own relaxation in DD-RSH-CAM gained 0.04 eV at +3, 0.02 eV at +2, 0.09 eV at +1, 0.02 eV at 0, 0.01 eV at −1, 0.04 eV at −2, 0.09 eV at −3 and 0.08 eV at −4.", "The following capture's numbers are only for information, and aren't settled, since one of its two states isn't counted as stable. At a charge of +2 the defect can capture an electron from the conduction-band bottom, which frees 2.20 eV. The atoms then move, by 17.5 amu^½ Å in mass-weighted distance, and give 1.78 eV to phonons, so the emission peaks at 0.42 eV. Of that relaxation, 0.08 eV is the correction for the cell's size, mostly for the ions' polarisation beyond it. The motion and its forces are only those within the cell. By the forces that set off that motion, the phonons' mean energy is 21 meV, and so the Huang–Rhys factor is 84. That makes the band 0.46 eV wide at half its height in the cold, and 0.73 eV at 300 K. The two states' parabolas cross 0.02 eV up, which is the classical barrier to capture without light. Any error in DD-RSH-CAM's gap passes into these energies. This capture is at the level (+2/+1), 1.17 eV above the valence-band top and 2.20 eV below the conduction-band bottom. That isn't among the levels above, since the state at a charge of +1 misses being stable by 0.17 eV where it comes nearest. In that state, with one unpaired electron and 68% of the atoms' spin on one Se, it has 1 Zn at 2.61 Å, 1 Mg at 2.72 Å and 3 Se at 2.78 to 3.15 Å, and one Zn atom has moved 1.2 Å away from it.", "At a charge of +3 and −4 at least one starting structure didn't settle, or moved atoms too far out for this cell, and is left out. The search stops at a charge of +3, though the defect may have more electrons to lose. So a level may be missing where the Fermi level is low. Runs beyond it were made, but some didn't settle or moved atoms too far out for this cell."]}, "run_times": ["HSE06 single point, with a search for lower states, in our DFT code, 2 runs (48 to 49 atoms): 203 to 219 s each on 8 vCPUs (Intel Xeon).", "HSE06 relaxation, with a search for lower states, in our DFT code, 11 runs (48 to 49 atoms): 72 to 990 s each on 8 vCPUs (AMD EPYC, Intel Xeon).", "HSE06 band edges of the host in our DFT code, 2 runs (8 atoms): 8 to 10 s each on 16 vCPUs (AMD EPYC).", "HSE06 relaxation of the host's own cell in our DFT code (8 atoms): 14 s on 8 vCPUs (AMD EPYC).", "DD-RSH-CAM single point, with a search for lower states, in our DFT code, 2 runs (48 to 49 atoms): 243 to 267 s each on 8 vCPUs (AMD EPYC).", "DD-RSH-CAM relaxation, with a search for lower states, in our DFT code, 11 runs (48 to 49 atoms): 170 to 1,612 s each on 8 vCPUs (AMD EPYC, Intel Xeon).", "DD-RSH-CAM band edges of the host in our DFT code, 2 runs (8 atoms): 12 to 16 s each on 16 vCPUs (AMD EPYC).", "DD-RSH-CAM relaxation of the host's own cell in our DFT code (8 atoms): 32 s on 8 vCPUs (Intel Xeon).", "HSE06 single point of a reference in our DFT code (1 atoms): 5 s on 8 vCPUs (AMD EPYC).", "r²SCAN single point, with a search for lower states, in our DFT code, 3 runs (48 to 49 atoms): 37 to 41 s each on 8 vCPUs (AMD EPYC).", "r²SCAN single point of a reference in our DFT code (1 atoms): 17 s on 8 vCPUs (Intel Xeon)."]}